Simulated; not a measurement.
{"formula": "In7GeIrO8", "space_group": "F-43m", "property": "doping limits", "method": {"name": "r²SCAN supercells of the charged native defects, at one k-point, corrected for their size, and set against HSE06's band edges", "program": "VASP 6.6.1, with our DFT code for the band edges and the permittivity, and pydefect 0.10.1 for the correction", "known_error": "Where two crystals' limits differed by 0.75 eV or more, the one with the lower value had reached the higher measured carrier density in 26 of 26 p-type pairs, mostly against three oxides, and 36 of 47 n-type ones, and in wide gaps the limits can be too hopeful by 0.7 eV or more."}, "notes": ["A limit is the Fermi level at which the first of these native defects costs nothing, and says nothing of whether a dopant dissolves or is shallow.", "The remaining notes are on the crystal's structure and ground state.", "The gap of an oxide of Zn, Cd, In or tetravalent Sn in r²SCAN is often half the real one."], "values": {"host_band_gap_eV": 1.38, "p_type_limit_above_valence_band_eV": 0.76, "n_type_limit_below_conduction_band_eV": -0.54, "growth_for_these_limits": "the best for each doping"}, "structure": {"cell": {"a": 10.162}, "sites": [["In", "4a", 0, 0, 0], ["In", "24g", 0.5007, 0.25, 0.25], ["Ge", "4b", 0.5, 0.5, 0.5], ["Ir", "4c", 0.25, 0.25, 0.25], ["O", "16e", 0.6011, 0.6011, 0.6011], ["O", "16e", 0.8796, 0.8796, 0.8796]], "relaxed_in": "r²SCAN", "starting_structure": "a calculated one from the Materials Project"}, "ground_state": {"method": "r²SCAN", "program": "our DFT code", "energy_above_hull_meV_per_atom": 0, "magnetic_order": "none"}, "notes_on_the_results": {"notes": ["The limits are from vacancies of In, Ge, Ir and O; the vacancy of a whole GeO₄ group; interstitial In, Ge, Ir and O; the antisites In on Ge, In on Ir, In on O, Ge on In, Ge on Ir, Ge on O, Ir on In, Ir on Ge, Ir on O, O on In, O on Ge and O on Ir. Net charges are in brackets, with any spin. The elements' usual charges are no guide here, so each is taken with its electrons paired at growing charges of both signs, up to one that is too great for it, and beyond 4 only as far as its ions' full charges lead. Unpaired electrons are tried where one of those states has a level for them. A listed state needn't be the defect's stable one anywhere in the gap, and at a high charge may include carriers that the host traps beside it. A defect that rebuilds its bonds in a way that wasn't calculated may cost less, which would make a limit too hopeful. No group was calculated as an interstitial. The supercell has 68 atoms, and its images lie 10.2 Å apart. There, at one mean-value k-point, away from Γ, VASP relaxed 301 defect structures with PBEsol, and then, with r²SCAN, each defect's best at each charge that it held. A relaxation stops, often at its first step in the second functional, once it is predicted to gain under 4 meV more in the first or 8 meV in the second, and that gain is counted. One that runs out of steps may have up to 50 meV left. The size correction (after Kumagai and Oba) uses a static permittivity of 16.5.", "Aligned by the mean electrostatic potential, HSE06's valence-band top lies 0.33 eV below r²SCAN's, and its conduction-band bottom 0.27 eV above r²SCAN's, whose gap is 0.78 eV with the supercell's settings. These values leave out spin–orbit coupling, which narrows the ground state's gap by 0.10 eV. The chemical potentials are bounded by the crystal's competing phases, calculated in our DFT code with r²SCAN at 0 K, and by O₂ at 1000 K and 1 bar, with free energies from CODATA and the NIST-JANAF tables. Any lower form of its own formula is ignored.", "p-type limit: 0.76 eV, counted from the valence-band top into the gap. With the Fermi level there, the GeO₄ vacancy (4+) and Ge on In (+) cost nothing. This is in the growth that favours p-type doping most, with chemical potentials, counted from the elements at 0 K, of −0.38 eV for In, −0.26 eV for Ge, −0.47 eV for Ir and −2.83 eV for O, in equilibrium with solid Ir₄Ge₅ from the Materials Project and solid In₂O₃ from the Materials Project.", "In that growth, with the Fermi level at the valence-band top, the formation energies, in the order in which the donors would pin it, are −3.03 eV for the GeO₄ vacancy (4+), −0.76 eV for Ge on In (+), −1.43 eV for the O vacancy (2+), −2.84 eV for interstitial Ge (4+), −0.67 eV for In on O (3+), −0.94 eV for In on O (5+), −0.52 eV for interstitial In (3+), −0.59 eV for In on O (4+, spin 1/2), −0.30 eV for Ge on O (4+), −0.20 eV for In on Ir (4+), 0.31 eV for Ge on Ir (4+, spin 1/2), 0.58 eV for Ge on O (7+, spin 3/2), 0.56 eV for Ge on O (6+), 0.79 eV for interstitial O (4+), 0.72 eV for Ge on O (3+, spin 1/2), 0.78 eV for interstitial O (3+, spin 1/2), 0.62 eV for interstitial Ge (2+), 0.95 eV for Ge on Ir (3+, spin 1), 1.23 eV for O on Ir (3+), 1.32 eV for Ir on O (3+), 0.99 eV for In on O (2+, spin 1/2), 2.01 eV for Ir on In (4+), 1.04 eV for interstitial O (2+), 1.87 eV for interstitial Ir (3+), 1.33 eV for Ge on O (2+), 1.49 eV for the Ir vacancy (2+, spin 1/2), 2.28 eV for Ir on In (3+, spin 1/2), 1.60 eV for O on Ir (2+, spin 1/2), 2.07 eV for Ir on O (2+, spin 1/2), 2.33 eV for Ge on Ir (2+, spin 3/2), 2.70 eV for Ir on In (2+, spin 1), 4.14 eV for the In vacancy (3+), 1.45 eV for interstitial In (+), 2.95 eV for interstitial Ir (2+, spin 1/2), 4.55 eV for O on In (3+), 1.60 eV for the Ir vacancy (+), 1.70 eV for In on O (+), 1.70 eV for interstitial O (+, spin 1/2), 3.75 eV for O on In (2+, spin 1/2), 3.85 eV for the In vacancy (2+, spin 1/2), 2.10 eV for O on Ir (+), 2.56 eV for Ir on O (+), 3.62 eV for Ir on In (+, spin 1/2), 3.83 eV for the In vacancy (+, spin 1), 3.96 eV for Ge on Ir (+, spin 1), 4.01 eV for O on In (+), 4.50 eV for interstitial Ir (+) and 5.13 eV for Ir on Ge (+). Where a defect costs more at a greater charge, by these energies it never takes that charge with the Fermi level in the gap. Around the GeO₄ vacancy (4+), its 12 nearest In (at first 3.59 Å away) move about 0.2 Å outwards, and its 12 nearest O (at first 4.23 Å away) move about 0.05 Å inwards, counted from where the group's middle was.", "n-type limit: −0.54 eV, counted from the conduction-band bottom into the gap, and so inside the band. Only with the Fermi level there would the In vacancy (3−) and In on Ge (−) cost nothing. This is in the growth that favours n-type doping most, with chemical potentials, counted from the elements at 0 K, of −0.17 eV for In, 0.00 eV for Ge, −1.09 eV for Ir and −2.97 eV for O, in equilibrium with elemental Ge and solid In₂O₃ from the Materials Project.", "In that growth, with the Fermi level at the conduction-band bottom, the formation energies, in the order in which the acceptors would pin it, are 1.61 eV for the In vacancy (3−), 0.54 eV for In on Ge (−), 2.78 eV for Ge on In (3−), 4.83 eV for O on In (5−), 2.15 eV for interstitial O (2−), 5.15 eV for the Ge vacancy (4−), 5.21 eV for O on In (4−, spin 1/2), 1.65 eV for Ge on In (−), 11.13 eV for O on Ge (6−), 6.02 eV for O on In (3−), 4.13 eV for the In vacancy (2−, spin 1/2), 8.38 eV for Ir on In (4−), 6.63 eV for Ir on O (3−), 2.35 eV for interstitial O (−, spin 1/2), 7.30 eV for Ir on In (3−, spin 1/2), 4.90 eV for Ge on O (2−), 10.02 eV for O on Ge (4−), 7.60 eV for interstitial Ir (3−), 5.61 eV for O on In (2−, spin 1/2), 5.66 eV for Ir on O (2−, spin 1/2), 3.15 eV for the In vacancy (−), 6.34 eV for interstitial Ir (2−, spin 1/2), 9.56 eV for O on Ge (3−, spin 1/2), 3.47 eV for O on Ir (−), 7.05 eV for Ir on In (2−), 3.84 eV for Ge on O (−, spin 1/2), 8.68 eV for interstitial Ge (2−), 4.60 eV for Ir on O (−), 10.12 eV for O on Ge (2−), 5.13 eV for O on In (−), 5.33 eV for interstitial Ir (−), 6.02 eV for Ir on In (−, spin 1/2), 7.24 eV for Ir on Ge (−) and 10.56 eV for O on Ge (−, spin 1/2). Where a defect costs more at a greater charge, by these energies it never takes that charge with the Fermi level in the gap. Around the In vacancy (3−), its 4 nearest O (at first 2.12 Å away) move about 0.55 Å outwards.", "The Ge vacancy (2+), the Ge vacancy (+), the Ir vacancy (3+), the O vacancy (4+), the O vacancy (3+), In on Ge (+), Ge on In (3+), Ge on In (2+), Ge on O (5+), Ir on Ge (3+), Ir on Ge (2+), Ir on O (5+), Ir on O (4+), O on Ge (2+), O on Ge (+) and the Ge vacancy (2−) are left out, since each doesn't hold that charge here, and takes electrons from the valence band or from distant atoms. The GeO₄ vacancy (2+), interstitial In (2+), In on Ir (2+), In on Ir (3+), the Ir vacancy (−), the O vacancy (2−), the O vacancy (−), the GeO₄ vacancy (2−), the GeO₄ vacancy (−), interstitial In (−), interstitial Ge (4−), interstitial Ge (−), interstitial Ge (3−), interstitial O (4−), interstitial O (3−), In on Ge (3−), In on Ge (2−), In on Ir (2−), In on Ir (−), In on O (−), Ge on In (2−), Ge on Ir (−), Ge on O (4−), Ge on O (3−), Ir on Ge (3−), Ir on Ge (2−), O on Ge (5−), O on Ir (3−) and O on Ir (2−) are left out, since each doesn't hold that charge here, and gives electrons to the conduction band or to distant atoms. Whether a defect holds a charge was tested only in PBEsol or r²SCAN, so a state that is left out might be held with the Fermi level between r²SCAN's band edge and HSE06's. The n-type limit lies beyond r²SCAN's own band edge, so such a state could pin the Fermi level sooner. A hole or an electron in a wide orbital that is made of a band's own states is taken to move with that band's edge from r²SCAN to HSE06. The formation energies above include that change, which is 0.67 eV for the In vacancy (+, spin 1), 1.33 eV for the In vacancy (3+), 1.00 eV for the In vacancy (2+, spin 1/2), 0.54 eV for Ge on Ir (+, spin 1), 0.27 eV for Ge on Ir (2+, spin 3/2), 0.67 eV for Ge on O (6+), 0.67 eV for Ge on O (7+, spin 3/2), 0.67 eV for O on In (3+), 0.33 eV for O on In (2+, spin 1/2), 0.27 eV for the In vacancy (2−, spin 1/2), 0.27 eV for Ir on In (3−, spin 1/2) and 0.33 eV for O on In (4−, spin 1/2)."]}, "run_times": {"this_property": ["Our DFT code, HSE06 single point (17 atoms, 4×4×4 k-mesh): 34 s on 16 vCPUs (AMD EPYC).", "Our DFT code, r²SCAN single point with band energies (17 atoms, 4×4×4 k-mesh, bands at 4 k-points): 11 s on 4 vCPUs (AMD EPYC).", "Our DFT code, r²SCAN DFPT Γ-point phonons, permittivity and Born charges with their ground state (17 atoms, 5×5×5 k-mesh, further k-points of its own for the field's response): 2.2 min on 16 vCPUs (AMD EPYC).", "pydefect, finite-size charge corrections, 394 runs: 2 to 4 s each on 4 vCPUs (AMD EPYC), summing to 16 min.", "Its runs, timed or not, include those on the perfect crystal, and any on an element, but not those behind its hull of competing phases."]}}